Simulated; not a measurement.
{"formula": "BaCaO2", "space_group": "Pnma", "property": "surface energy and band edges", "of": {"face": "(1 0 1)", "termination": "Ba, with O at 0.22 Å and Ba at 1.00 Å beneath it as cut"}, "method": {"name": "r²SCAN on a slab, with HSE06 for the band edges that are marked so", "program": "dft", "known_error": "In our tests on ten faces, ionisation energies were on average 0.4 eV off in HSE06 and 0.8 in r²SCAN, and up to 1.1 and 1.7 too low (MgO), and seven faces' affinities 0.3 and 0.4 eV off on average, and up to 0.9 and 1.2; the surface energy is untested."}, "notes": ["The band edges are the crystal's own, and leave out the face's states in the gap.", "The cut breaks 19.7 Ba–O (2.78 to 2.95 Å) and 3.9 Ca–O (2.34 Å) bonds per nm², for the two new faces together.", "The slab is bare and stoichiometric. A learned potential (PET-OMat) chose its cut and starting positions, from which r²SCAN relaxed it, with its middle held. A reconstruction may have been missed.", "The remaining notes are on the crystal's structure and ground state.", "The gap in r²SCAN is typically 20 to 30% too narrow, by our tests."], "caution": "Some of these results are doubtful; see the notes after them.", "values": {"surface_energy_J_per_m2": 1.11, "ionisation_energy_eV": 2.57, "electron_affinity_eV": -0.74, "ionisation_energy_hse06_eV": 3.1, "electron_affinity_hse06_eV": -1.16, "gap_at_face_eV": 0.93, "filled_surface_states_above_valence_top_eV": 0.52, "empty_surface_states_below_conduction_bottom_eV": 1.84, "tensile_surface_stress_averaged_over_directions_N_per_m": -0.7, "outer_atoms_move_out_from_slab_middle_A": {"Ba": -0.17}}, "structure": {"cell": {"a": 6.256, "b": 3.713, "c": 12.127}, "sites": [["Ba", "4c", 0.0896, 0.25, 0.1421], ["Ca", "4c", 0.413, 0.25, 0.8926], ["O", "4c", 0.1561, 0.25, 0.752], ["O", "4c", 0.2158, 0.25, 0.4817]], "relaxed_in": "r²SCAN", "starting_structure": "a calculated one from the Materials Project", "slab": {"atoms": 48, "thickness_A": 16.7, "surface_cell": {"a": 3.71, "b": 13.65, "gamma": 90.0}}}, "ground_state": {"method": "r²SCAN", "program": "dft", "energy_above_hull_meV_per_atom": 59, "magnetic_order": "none"}, "notes_on_the_results": {"notes": ["Relaxing forms new Ca–O bonds of 2.48 Å in place of severed ones.", "It moves O atoms by up to 2.0 Å, so the values are of a face that has rearranged, and may no longer end as it was cut.", "The lowest of the face's empty states lies only 1.10 eV under the vacuum level, and so may reach well outside the face.", "The surface stress isn't converged with thickness: a thinner slab gives -1.0 N/m."]}, "run_times": {"this_property": ["The learned potential PET-OMat, first guess at the structure, which DFT may not use (16 atoms): 10 s on 4 vCPUs (Intel Xeon).", "The learned potential PET-OMat, screening and relaxations of candidate slabs, 3 runs (at most 128 atoms): from 35 s (1 face) to 6.7 min (13 faces) on 16 vCPUs, summing to 10 min.", "r²SCAN relaxation in a fixed cell, 6 runs (cell with vacuum): from 9 s (16 atoms, 15 k-points, 5 steps) to 52 s (48 atoms, 10 k-points, 8 steps) on 16 vCPUs (AMD EPYC), summing to 2.8 min.", "r²SCAN single point, 6 runs (cell with vacuum): from 13 s (32 atoms, 10 k-points) to 56 s (80 atoms, 12 k-points) on 16 vCPUs (AMD EPYC), summing to 2.9 min.", "r²SCAN single point, 7 runs: from 10 s (16 atoms, 8 k-points, cell with vacuum) to 35 s (48 atoms, 4 k-points, cell with vacuum) on 4 vCPUs (AMD EPYC), summing to 2.1 min.", "r²SCAN single point with band energies, 3 runs (cell with vacuum): from 22 s (32 atoms, 24 k-points, bands at 26 k-points) to 1.7 min (80 atoms, 12 k-points, bands at 21 k-points) on 16 vCPUs (AMD EPYC), summing to 3.4 min.", "r²SCAN single point with band energies, 2 runs (16 atoms, 30 k-points, bands at 1 k-point): 7 to 8 s each on 4 vCPUs (AMD EPYC).", "HSE06 single point with band energies (16 atoms, 30 k-points, bands at 1 k-point): 14 s on 16 vCPUs (AMD EPYC).", "HSE06 single point, 3 runs (cell with vacuum): from 12 s (16 atoms, 8 k-points) to 72 s (48 atoms, 4 k-points) on 16 vCPUs (AMD EPYC), summing to 2.5 min.", "Together these used 6.1 vCPU-hours.", "These runs were for 3 cuts of its faces together."]}}